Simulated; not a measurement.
{"formula": "SrHfAs2", "space_group": "R3m", "property": "relaxed structure and formation energy", "method": {"name": "r²SCAN+rVV10", "program": "dft"}, "notes": ["A learned potential took the relaxation's first steps, and DFT finished it. No distortion of lower symmetry was looked for, except any that an order of spins or orbitals brings, so the crystal may be unstable against one.", "The values with spin–orbit coupling rest on a further run, with no atom moved. All the others leave it out.", "The hull is built from a list of measured and predicted phases of these elements, in the same method. Most of those were relaxed by a learned potential and then loosely by DFT, which in a few left the potential's cell as it was.", "In our tests the cohesive energies of 22 transition metals missed by 0.4 eV per atom on average, and a compound carries its elements' errors in proportion.", "The states at the Fermi level are averaged over about 0.1 eV.", "A label such as As1 counts that element's sites, in the structure's order."], "structure": {"cell": {"a": 3.972, "c": 21.625}, "sites": [["Sr", "3a", 0, 0, 0], ["Hf", "3a", 0, 0, 0.1707], ["As", "3a", 0, 0, 0.5723], ["As", "3a", 0, 0, 0.7665]], "relaxed_in": "r²SCAN+rVV10", "before_relaxation": {"source": "a calculated one from the Alexandria database", "space_group": "R3m", "cell": {"a": 4, "c": 21.749}, "sites": [["Sr", "3a", 0, 0, 0], ["Hf", "3a", 0, 0, 0.1709], ["As", "3a", 0, 0, 0.5723], ["As", "3a", 0, 0, 0.7667]]}}, "values": {"formation_energy_eV_per_atom": -1.265, "energy_above_hull_meV_per_atom": 75, "cohesive_energy_eV_per_atom": 4.95, "band_gap_eV": 0.0, "states_at_fermi_level_per_eV_per_atom": 0.13, "unenhanced_sommerfeld_coefficient_mJ_per_K2_per_mol_of_atoms": 0.3, "density_g_per_cm3": 7.01, "volume_Å3_per_atom": 24.63, "magnetic_order": "none", "formation_energy_with_spin_orbit_eV_per_atom": -1.264, "band_gap_with_spin_orbit_eV": 0.0, "states_at_fermi_level_with_spin_orbit_per_eV_per_atom": 0.13, "dimensions_of_bonding": 3, "is_polar": true, "nearest_neighbours_Å": {"Hf–As": 2.73, "Sr–As": 3.07}, "neighbours": {"Sr": "6 As (3 at 3.07 and 3 at 3.15 Å) [SrAs₆ trigonal prism]", "Hf": "6 As (3 at 2.73 and 3 at 2.76 Å) [HfAs₆ octahedron, angles 87 to 93°]", "As1": "3 Hf at 2.73 Å and 3 Sr at 3.07 Å", "As2": "3 Hf at 2.76 Å and 3 Sr at 3.15 Å"}, "shortest_distances_of_other_pairs_Å": {"Sr–Hf": 3.69, "Sr–Sr": 3.97, "Hf–Hf": 3.97}, "lowest_mixture_of_other_formulas": [{"formula": "HfAs", "space_group": "P6_3/mmc", "share_of_atoms": 0.5, "formation_energy_eV_per_atom": -1.174, "structure_is_from": "the Materials Project"}, {"formula": "SrAs", "space_group": "P-62m", "share_of_atoms": 0.5, "formation_energy_eV_per_atom": -1.297, "structure_is_from": "the Materials Project"}], "energy_above_that_mixture_meV_per_atom": -29}, "notes_on_the_results": {"notes": ["Through its 6 As, Sr shares a face with 1 Hf, edges with 6 Sr and 3 Hf, and corners with 9 Hf. Through its 6 As, Hf shares a face with 1 Sr, edges with 3 Sr and 6 Hf, and corners with 9 Sr.", "The formation energy is relative to fcc Sr (ferromagnetic in r²SCAN+rVV10, unlike the real metal; the moments lower that metal by about 8 meV per Sr atom), hcp Hf and grey As.", "The crystal lies 75 meV per atom above another structure of this formula, one from Alexandria in space group R-3m. That structure has a formation energy of −1.340 eV per atom and 24.4 Å³ per atom, and is listed with 4 atoms in its primitive cell. On its own mesh of k-points, that structure's gap is zero in r²SCAN+rVV10.", "No moments survive from a start with parallel spins.", "It has no gap, as the valence and conduction bands overlap, by at least 0.43 eV.", "With spin–orbit coupling it has no gap, as the valence and conduction bands overlap by at least 0.56 eV. Without it there is none, as they overlap by at least 0.43 eV. The two overlaps come from different k-points, so a change in them needn't all be the coupling's."], "on_the_method": {"known_error": "On compounds with a large volume per atom in our tests, it missed measured formation enthalpies by 0.06 eV per atom and volumes by 1.7% on average. Its competing phases and elements may have used any of our builds. Put on one zero, their energies agreed within 0.13 meV per atom in nine of ten, but about one magnetic run in fifty ended in another state."}}, "run_times": {"relaxation_and_ground_state": ["The learned potential PET-MAD, first guess at the structure, which DFT may not use (4 atoms): 11 s on 4 vCPUs (AMD EPYC).", "r²SCAN+rVV10 single point, 3 runs (4 atoms): from 5 s (108 k-points, spin-polarised) to 9 s (392 k-points, spin-polarised, light settings) on 4 vCPUs (AMD EPYC), summing to 21 s.", "r²SCAN+rVV10 relaxation (4 atoms, 400 k-points, 5 steps): 8 s on 4 vCPUs (AMD EPYC).", "r²SCAN+rVV10 relaxation (4 atoms, 2,704 k-points, 4 steps): 10 s on 16 vCPUs (AMD EPYC).", "r²SCAN+rVV10 single point with band energies, 2 runs (4 atoms, 500 k-points): 11 s (bands at 276 k-points) and 12 s (bands at 15 k-points) on 4 vCPUs.", "r²SCAN+rVV10 single point with band energies (4 atoms, 500 k-points, bands at 836 k-points): 14 s on 16 vCPUs (Intel Xeon).", "r²SCAN+rVV10 single point with density of states (4 atoms, 1,728 k-points): 7 s on 16 vCPUs (AMD EPYC).", "r²SCAN+rVV10+SOC single point with density of states (4 atoms, 1,728 k-points): 39 s on 16 vCPUs (Intel Xeon).", "r²SCAN+rVV10+SOC single point with band energies (4 atoms, 1,728 k-points, bands at 9 k-points): 25 s on 16 vCPUs (Intel Xeon).", "Together these used 30 vCPU-minutes."]}}